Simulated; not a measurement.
{"formula": "BaZnSnF6", "space_group": "P3", "property": "Raman spectrum", "method": {"name": "harmonic modes at Γ, from force constants, Born charges and Raman tensors by perturbation theory in r²SCAN, with Placzek's formula for a powder's areas at 532 nm and 300 K, off resonance", "program": "The DFT code, with our own scripts for the modes, their symmetries and their areas", "known_error": "In our tests on 40 insulators, half of 110 measured Raman lines were met within 1.4%, and nine in ten within 7%; the line of largest area was the one that is measured strongest in 8 of 10 crystals (whose spectra we took from memory), and no efficiency was set against a measured one."}, "notes": ["Strongest means of largest area. Widths aren't calculated, and a narrow line may stand taller.", "Only a few kinds of bond are examined in naming a mode's motion, so it may also stretch others.", "Stability away from Γ wasn't calculated.", "The values leave out spin–orbit coupling.", "The remaining notes are on the crystal's structure and ground state.", "The gap of a halide in r²SCAN is typically 25 to 35% too narrow, by our tests."], "structure": {"cell": {"a": 5.852, "c": 4.541}, "sites": [["Ba", "1a", 0, 0, 0], ["Zn", "1b", "1/3", "2/3", 0.3567], ["Sn", "1c", "2/3", "1/3", 0.4383], ["F", "3d", 0.1032, 0.7852, 0.5371], ["F", "3d", 0.4678, 0.0173, 0.1078]], "relaxed_in": "r²SCAN", "starting_structure": "a calculated one from the Alexandria database"}, "values": {"lines_allowed_by_symmetry": 16, "strongest_line_cm-1": 61, "strongest_line_percent_of_area": 33, "strongest_line_efficiency_1e-9_per_cm_per_sr": 35, "total_efficiency_1e-9_per_cm_per_sr": 110, "lines": [{"frequency_cm-1": 61, "symmetry": "E", "area_percent_of_strongest": 100, "kinetic_energy_and_motion": "F 64%, Sn 35%"}, {"frequency_cm-1": 85, "symmetry": "A", "area_percent_of_strongest": 32, "kinetic_energy_and_motion": "Sn 39%, F 32%, Zn 16%"}, {"frequency_cm-1": 111, "symmetry": "A", "area_percent_of_strongest": 12, "kinetic_energy_and_motion": "Ba 50%, Zn 39%"}, {"frequency_cm-1": 113, "symmetry": "E", "area_percent_of_strongest": 12, "kinetic_energy_and_motion": "Ba 59%, F 22%, Sn 16%"}, {"frequency_cm-1": 120, "symmetry": "A", "area_percent_of_strongest": 5, "kinetic_energy_and_motion": "F 73%"}, {"frequency_cm-1": 130, "symmetry": "E", "area_percent_of_strongest": 4, "kinetic_energy_and_motion": "F 88%"}, {"frequency_cm-1": 181, "symmetry": "E", "area_percent_of_strongest": 7, "kinetic_energy_and_motion": "F 50%, Zn 40%"}, {"frequency_cm-1": 198, "symmetry": "A", "area_percent_of_strongest": 1, "kinetic_energy_and_motion": "F 80%"}, {"frequency_cm-1": 213, "symmetry": "A", "area_percent_of_strongest": 27, "kinetic_energy_and_motion": "F 98%"}, {"frequency_cm-1": 226, "symmetry": "E", "area_percent_of_strongest": 19, "kinetic_energy_and_motion": "F 93%"}, {"frequency_cm-1": 253, "symmetry": "E", "area_percent_of_strongest": 4, "kinetic_energy_and_motion": "F 78%, Zn 18%"}, {"frequency_cm-1": 290, "symmetry": "E", "area_percent_of_strongest": 14, "kinetic_energy_and_motion": "F 94%"}, {"frequency_cm-1": 318, "symmetry": "A", "area_percent_of_strongest": 17, "kinetic_energy_and_motion": "F 86%; stretches Zn–F"}, {"frequency_cm-1": 344, "symmetry": "A", "area_percent_of_strongest": 28, "kinetic_energy_and_motion": "F 95%"}, {"frequency_cm-1": 393, "symmetry": "E", "area_percent_of_strongest": 13, "kinetic_energy_and_motion": "F 84%, Zn 16%; stretches Zn–F"}, {"frequency_cm-1": 454, "symmetry": "A", "area_percent_of_strongest": 11, "kinetic_energy_and_motion": "F 98%; stretches Zn–F"}], "optical_modes_by_where_symmetry_allows_them": {"Raman and infrared": "8A + 8E"}, "mean_electronic_permittivity": 2.81}, "ground_state": {"method": "r²SCAN", "program": "dft", "energy_above_hull_meV_per_atom": 49, "magnetic_order": "none"}, "notes_on_the_results": {"notes": ["For the three strongest lines, the sites with at least 15% of the kinetic energy are: F1 (56%) and Sn (35%) in the E line at 61 cm⁻¹; Sn (39%), F1 (18%) and Zn (16%) in the A line at 85 cm⁻¹; F2 (84%) in the A line at 344 cm⁻¹. An element's sites are numbered in the structure's order.", "Polar modes are given at their transverse frequencies, with only the Raman area that is scattered within about 15 cm⁻¹ of those. Their longitudinal and oblique waves scatter at other frequencies, up to 471 cm⁻¹, and are left out of the lines, the total and the shares."]}, "run_times": {"this_property": ["r²SCAN DFPT Γ-point phonons, permittivity and Born charges with their ground state (9 atoms, 80 k-points, further k-points of its own for the field's response): 15 s on 16 vCPUs (Intel Xeon).", "r²SCAN DFPT Raman tensors and χ⁽²⁾ with their ground state (9 atoms, 36 k-points, 80-point k-mesh for the density and further k-points of its own for the field's response): 27 s on 16 vCPUs (AMD EPYC).", "Together these used 11 vCPU-minutes."]}}